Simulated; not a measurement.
{"formula": "Sc7Mg", "space_group": "I4mm", "property": "relaxed structure and formation energy", "method": {"name": "r²SCAN", "program": "dft", "known_error": "On alloys and other crystals with few anions or none in our tests, it missed measured formation enthalpies by 0.05 eV per atom and volumes by 1.5% on average. Its competing phases and elements may have used any of our builds. Put on one zero, their energies agreed within 0.13 meV per atom in nine of ten, but about one magnetic run in fifty ended in another state."}, "notes": ["A learned potential took the relaxation's first steps, and DFT finished it. No distortion of lower symmetry was looked for, except any that an order of spins or orbitals brings, so the crystal may be unstable against one.", "The hull is built from a list of measured and predicted phases of these elements, in the same method. Most of those were relaxed by a learned potential and then loosely by DFT, which in a few left the potential's cell as it was.", "In our tests the cohesive energies of 22 transition metals missed by 0.4 eV per atom on average, and a compound carries its elements' errors in proportion.", "The states at the Fermi level are averaged over about 0.1 eV.", "A label such as Sc1 counts that element's sites, in the structure's order.", "The formation energy is relative to hcp Sc (ferromagnetic in r²SCAN, unlike the real metal; the moments lower that metal by about 40 meV per Sc atom) and hcp Mg.", "r²SCAN can give a metal moments that are too large, or that the real one lacks, and can choose the wrong order."], "caution": "Some of these results are doubtful; see the notes after them.", "values": {"formation_energy_eV_per_atom": 0.068, "energy_above_hull_meV_per_atom": 79, "cohesive_energy_eV_per_atom": 3.67, "band_gap_eV": 0.0, "states_at_fermi_level_per_eV_per_atom": 0.96, "unenhanced_sommerfeld_coefficient_mJ_per_K2_per_mol_of_atoms": 2.27, "density_g_per_cm3": 2.82, "volume_Å3_per_atom": 24.93, "magnetic_order": "antiferromagnetic", "kind_of_order_is_decided_in_this_method": true, "net_moment_μB_per_formula_unit": 0.0, "dimensions_of_bonding": 3, "is_polar": false, "nearest_neighbours_Å": {"Sc–Sc": 3.21, "Sc–Mg": 3.22}, "neighbours": {"Sc1": "12 Sc (4 at 3.23, 4 at 3.25 and 4 at 3.38 Å) [cuboctahedron]", "Sc2": "10 Sc (4 at 3.21, 4 at 3.26 and 2 at 3.38 Å) and 2 Mg at 3.38 Å [cuboctahedron]", "Sc3": "10 Sc at 3.21 to 3.42 Å and 2 Mg at 3.22 and 3.26 Å [cuboctahedron]", "Mg": "12 Sc (4 at 3.22, 4 at 3.26 and 4 at 3.38 Å) [cuboctahedron]"}, "lowest_mixture_of_other_formulas": [{"formula": "Sc", "share_of_atoms": 0.708}, {"formula": "Sc4Mg3", "space_group": "I4/mmm", "share_of_atoms": 0.292, "formation_energy_eV_per_atom": -0.036, "structure_is_from": "Alexandria"}], "energy_above_that_mixture_meV_per_atom": 79}, "structure": {"cell": {"a": 6.757, "c": 8.735}, "sites": [["Sc", "2a", 0, 0, 0], ["Sc", "4b", 0, 0.5, 0.0004], ["Sc", "8c", 0.2472, 0.2472, 0.2549], ["Mg", "2a", 0, 0, 0.5046]], "relaxed_in": "r²SCAN", "before_relaxation": {"source": "a calculated one from the Alexandria database", "space_group": "Fm-3m", "cell": {"a": 9.199}, "sites": [["Sc", "4a", 0, 0, 0], ["Sc", "24d", 0, 0.25, 0.25], ["Mg", "4b", 0.5, 0.5, 0.5]]}}, "notes_on_the_results": {"notes": ["The crystal's structure is within 0.1 Å of space group I4/mmm.", "The crystal's relaxation began in space group Fm-3m with 8 atoms in the primitive cell, and didn't keep that symmetry.", "Another structure of this formula, one from Alexandria in space group Fm-3m, lies 6 meV per atom above the crystal.", "Against the structure on which the magnetic orders were first compared, the lowest one's relaxation strains the crystal by up to 6.2%."]}, "run_times": {"relaxation_and_ground_state": ["The learned potential PET-MAD, first guess at the structure, which DFT may not use (8 atoms): 8 s on 4 vCPUs (Intel Xeon).", "r²SCAN single point, 16 runs: from 6 s (8 atoms, 6×6×6 k-mesh, light settings) to 58 s (16 atoms, 108 k-points, spin-polarised, light settings) on 4 vCPUs (AMD EPYC), summing to 7.2 min.", "r²SCAN single point, 5 runs (spin-polarised, light settings): from 13 s (8 atoms, 6×6×6 k-mesh) to 38 s (16 atoms, 108 k-points) on 16 vCPUs (AMD EPYC), summing to 1.8 min.", "r²SCAN relaxation, 5 runs (spin-polarised): from 9 s (8 atoms, 6×6×6 k-mesh, 4 steps) to 71 s (16 atoms, 96 k-points, 10 steps) on 16 vCPUs (AMD EPYC), summing to 3.0 min.", "r²SCAN single point with band energies (16 atoms, 216 k-points, bands at 78 k-points, spin-polarised): 93 s on 16 vCPUs (AMD EPYC).", "Together these used 2.2 vCPU-hours."]}}